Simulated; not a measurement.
{"formula": "SbTeI", "space_group": "C2/m", "property": "the gap in a hybrid made for molecules, with unscreened exchange at long range", "method": {"name": "a long-range corrected hybrid, starting from the crystal as relaxed in r²SCAN+rVV10", "program": "dft", "settings": {"hybrid": "LC-wPBE"}, "run_in": "LC-ωPBE", "as_run": ["The DFT code calculated the crystal as relaxed in r²SCAN+rVV10, with no atom moved, in LC-ωPBE, which has no exact exchange at short range and 100% at long range, on PBE."], "in_general": "CAM-B3LYP (Yanai et al., 2004) and LC-ωPBE (Vydrov and Scuseria, 2006) lack a crystal's screening. Spin–orbit coupling and zero-point motion are left out. Allowing for those, in our tests CAM-B3LYP's gaps were 1 to 3 eV too wide in semiconductors and main-group oxides, and LC-ωPBE's 4 to 5, reaching 5 and 7 with partly filled d shells. CAM-B3LYP was within about 1 eV in alkali halides and alkaline-earth fluorides. The DFT code gives the levels and the moments. Our own scripts find the band edges, taking levels between the k-mesh's points from a like hybrid of shorter range.", "caveats": ["Spin–orbit coupling, which is left out, may narrow this gap. In our tests on 207 iodides, pooled over methods from PBE and r²SCAN to hybrids and G₀W₀, it took 0.2 eV off the gap in the median, and up to 0.5.", "It is sometimes given in P-1, a subgroup of this structure's C2/m."]}, "notes": ["The DFT code calculated the crystal as relaxed in r²SCAN+rVV10, with no atom moved, in LC-ωPBE, which has no exact exchange at short range and 100% at long range, on PBE."], "structure": {"cell": {"a": 13.865, "b": 4.25, "c": 9.355, "beta": 129.02}, "sites": [["Sb", "4i", 0.1322, 0, 0.2553], ["Te", "4i", 0.1761, 0, 0.5955], ["I", "4i", 0.4193, 0, 0.1359]], "relaxed_in": "r²SCAN+rVV10", "starting_structure": "a measured one from the Crystallography Open Database"}, "values": {"band_gap_by_LC-ωPBE_in_eV": 5.07}, "notes_on_the_results": {"notes": ["Band gap (LC-ωPBE): 5.07 eV, indirect, from a point near k = (0, 0.15, 0) to the zone-boundary point k = (0, 0, 0.5). The least direct gap is 5.57 eV, at a point near k = (0.34, 0, 0.35). Spin–orbit coupling, which is left out, may narrow this gap. In our tests on 207 iodides, pooled over methods from PBE and r²SCAN to hybrids and G₀W₀, it took 0.2 eV off the gap in the median, and up to 0.5. r²SCAN+rVV10's own gap is 0.92 eV, from a point near k = (0, 0.15, 0) to a point near k = (0.27, 0, 0.38), and its least direct gap is 1.30 eV. Here k is in the reciprocal axes of the conventional cell."]}, "run_times": {"this_calculation": ["LC-ωPBE single point (6 atoms, 81 k-points): 2.3 min on 16 vCPUs (Intel Xeon).", "The DFT code, double-range-separated hybrid single point with band energies (6 atoms, 81 k-points, bands at 7 k-points): 85 s on 16 vCPUs (AMD EPYC).", "Together these used 60 vCPU-minutes."]}}